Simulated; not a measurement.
{"formula": "Sr3Al2ZrO8", "space_group": "P-3m1", "property": "effective masses", "method": {"name": "r²SCAN without spin–orbit coupling or phonons, as the bare bands' conductivity masses, averaged over each edge's carriers at 300 K", "program": "The DFT code and BoltzTraP2 26.3.1", "known_error": "We have no test on bands as narrow as its holes', whose masses depend strongly on the functional, and whose real carriers often hop as small polarons, while in our tests the electrons' masses of 12 semiconductors were 8% off HSE06's."}, "notes": ["A carrier's mass is the harmonic mean over directions.", "The distance to the next band is the least at one k-point, among the states within 0.1 eV of the edge.", "The remaining notes are on the crystal's structure and ground state.", "The gap in r²SCAN is typically 20 to 30% too narrow, by our tests."], "values": {"electron_mass_mₑ": 0.61, "electron_masses_by_direction_mₑ": {"in the ab plane": 0.57, "along c": 0.71}, "electron_density_of_states_mass_mₑ": 0.59, "effective_density_of_conduction_states_at_300_K_per_cm3": 1.1e+19, "conduction_bottom_at": "Γ", "distance_to_the_next_conduction_band_eV": 0.27, "hole_mass_mₑ": 6.0, "hole_masses_by_direction_mₑ": {"in the ab plane": 4.9, "along c": 12}, "hole_density_of_states_mass_mₑ": 8.0, "effective_density_of_valence_states_at_300_K_per_cm3": 5.7e+20, "valence_top_at": "K", "distance_to_the_next_valence_band_eV": 0.0}, "structure": {"cell": {"a": 5.635, "c": 7.092}, "sites": [["Sr", "1a", 0, 0, 0], ["Sr", "2d", "1/3", "2/3", 0.3432], ["Al", "2d", "1/3", "2/3", 0.7883], ["Zr", "1b", 0, 0, 0.5], ["O", "2d", "1/3", "2/3", 0.0267], ["O", "6i", 0.17, 0.83, 0.6767]], "relaxed_in": "r²SCAN", "starting_structure": "a calculated one from the Alexandria database"}, "ground_state": {"method": "r²SCAN", "program": "dft", "energy_above_hull_meV_per_atom": 71, "magnetic_order": "none"}, "run_times": {"this_property": ["r²SCAN single point with band energies, 2 runs (14 atoms, 4×4×4 k-mesh): 12 s (bands at 38 k-points) and 14 s (bands at 53 k-points) on 4 vCPUs (AMD EPYC).", "r²SCAN single point with band energies, 3 runs (14 atoms, 4×4×4 k-mesh): from 7 s (bands at 189 k-points) to 14 s (bands at 320 k-points) on 16 vCPUs (AMD EPYC), summing to 28 s.", "BoltzTraP2, band interpolation and Boltzmann transport (14 atoms, 6 bands, 240 irreducible k-points): 6 s on 4 vCPUs (AMD EPYC).", "Together these used 9.6 vCPU-minutes."]}}